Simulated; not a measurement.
{"formula": "Zn2V4O9", "space_group": "P-1", "property": "magnetic ground state among collinear orders", "method": {"name": "r²SCAN+U (U = 1 eV on V)", "program": "dft", "known_error": "On oxides and halides with a U in our tests, it told rightly whether a magnet has a net moment or is an antiferromagnet in 158 of 184, missed measured ordered moments by 0.3 μB on average, and gave an order to 10 of 11 that really have none. Its competing phases and elements may have used one too. Put on one zero, their energies agreed within 0.13 meV per atom in nine of ten, but about one magnetic run in fifty ended in another state."}, "notes": ["The moments are spins alone, and a site's is that within a sphere whose radius is about 0.4 of its atom's shortest bond.", "A label such as V1 counts that element's sites, in the structure's order.", "In our tests on oxides, the gap in r²SCAN with a U missed measured ones by 0.5 eV on average, and was about as often too wide as too narrow."], "caution": "Some of these results are doubtful; see the notes after them.", "values": {"magnetic_order": "ferromagnetic", "kind_of_order_is_decided_in_this_method": true, "net_moment_μB_per_formula_unit": 6.0, "magnetisation_T": 0.46, "site_moments_μB": {"V1": 1.42, "V2": 1.16, "V3": 0.9, "V4": 1.18, "O1": -0.05, "O5": -0.04, "O7": -0.09, "O8": -0.04}, "list_of_orders": [{"order": "parallel spins", "energy_meV_per_magnetic_atom": 0}, {"order": "spins opposed in none of the V1–V4 pairs at 2.81 Å, all of the V2–V3 pairs at 2.85 Å, none of the V2–V2 pairs at 2.93 Å, none of the V4–V4 pairs at 2.95 Å, none of the V1–V3 pairs at 3.42 Å, none of the V1–V4 pairs at 3.66 Å and all of the V2–V3 pairs at 3.70 Å", "energy_meV_per_magnetic_atom": 5.6}, {"order": "spins opposed in all of the V1–V4 pairs at 2.81 Å, none of the V2–V3 pairs at 2.85 Å, none of the V2–V2 pairs at 2.93 Å, none of the V4–V4 pairs at 2.95 Å, none of the V1–V3 pairs at 3.42 Å, all of the V1–V4 pairs at 3.66 Å and none of the V2–V3 pairs at 3.70 Å", "energy_meV_per_magnetic_atom": 10.5}]}, "structure": {"cell": {"a": 5.008, "b": 5.031, "c": 13.811, "alpha": 89, "beta": 89.41, "gamma": 60.24}, "sites": [["Zn", "2i", 0.0138, 0.0059, 0.3571], ["Zn", "2i", 0.0156, 0.9916, 0.143], ["V", "2i", 0.3276, 0.3235, 0.685], ["V", "2i", 0.3319, 0.32, 0.9821], ["V", "2i", 0.3489, 0.3334, 0.1879], ["V", "2i", 0.3452, 0.3211, 0.4819], ["O", "2i", 0.0068, 0.6679, 0.2477], ["O", "2i", 0.0305, 0.6179, 0.5801], ["O", "2i", 0.0349, 0.3455, 0.0813], ["O", "2i", 0.3124, 0.01, 0.2498], ["O", "2i", 0.345, 0.0109, 0.5841], ["O", "2i", 0.3481, 0.6199, 0.0789], ["O", "2i", 0.3477, 0.6627, 0.7526], ["O", "2i", 0.3682, 0.9845, 0.9153], ["O", "2i", 0.3829, 0.6559, 0.4194]], "relaxed_in": "r²SCAN+U (U = 1 eV on V)", "starting_structure": "a calculated one from the Alexandria database"}, "ground_state": {"method": "r²SCAN+U", "program": "dft", "energy_above_hull_meV_per_atom": 58}, "notes_on_the_results": {"notes": ["By their coarse meshes of k-points, the list's energies can be several meV off.", "This is the lowest state found from 48 collinear starts. The list's distances and energies, per V, are from rougher runs with fewer k-points, on the structure relaxed from parallel spins. With the two compared states relaxed and with the full k-points, the best other state lies 5.0 meV per V higher. The list leaves out further states, from +16.0 up.", "The electrons with a U may settle in several states, and this is the lowest that a search found in this cell."]}}